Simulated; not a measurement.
{"series": "Responses to fields and strains: AlN with n Mg on cation sites and n Hf on cation sites, in a cell of 48 formula units, as a film at 0% strain", "what_changes": "the number n", "about": "These values are gathered from the members' own records, and the series may have further members that aren't given here. A pair of members is compared in the methods that have both. The methods disagree on it if two put it in opposite orders, each by more than any stated margin, and it's otherwise too close to tell if one is within that margin. Signs are counted likewise. A percentage is null where the mean size is within the margin. Agreement between methods doesn't show that they're right.", "quantities": [{"quantity": "the wurtzite phase's static permittivity along c", "methods_and_checks": ["DFT, for one domain at 0 K, from structures that the learned potential PET-MAD proposed. Each functional has its own relaxations. Against measurements, the static permittivity of stress-free cells in r²SCAN+rVV10 had errors of −35 to +15% (9 values) in AlN and its alloys."], "members": [{"member": "n = 0 (Al48N48)", "r²SCAN+rVV10": 9.15, "r²SCAN": 9.17, "PBEsol": 9.8, "LDA": 9.53}, {"member": "n = 4 (Al40Mg4Hf4N48)", "r²SCAN+rVV10": 10.76, "r²SCAN": 10.79, "PBEsol": 11.57, "LDA": 11.28}, {"member": "n = 8 (Al32Mg8Hf8N48)", "r²SCAN+rVV10": 11.94, "r²SCAN": 11.9, "PBEsol": 12.79, "LDA": 12.61}], "agreement": {"margin": 0.05, "all methods": {"on_each_member's_sign": {"agree": 3, "disagree": 0}, "on_each_pair's_order": {"agree": 3, "disagree": 0}}, "r²SCAN against r²SCAN+rVV10": {"on_each_member's_sign": {"agree": 3, "disagree": 0}, "on_each_pair's_order": {"agree": 3, "disagree": 0}, "mean_difference": 0.00333, "mean_absolute_difference_as_percent_of_the_mean_size": 0.3, "mean_absolute_difference_in_changes_between_members_as_percent_of_their_mean_size": 2.5}, "PBEsol against r²SCAN+rVV10": {"on_each_member's_sign": {"agree": 3, "disagree": 0}, "on_each_pair's_order": {"agree": 3, "disagree": 0}, "mean_difference": 0.77, "mean_absolute_difference_as_percent_of_the_mean_size": 7.3, "mean_absolute_difference_in_changes_between_members_as_percent_of_their_mean_size": 7.2}, "LDA against r²SCAN+rVV10": {"on_each_member's_sign": {"agree": 3, "disagree": 0}, "on_each_pair's_order": {"agree": 3, "disagree": 0}, "mean_difference": 0.523, "mean_absolute_difference_as_percent_of_the_mean_size": 4.9, "mean_absolute_difference_in_changes_between_members_as_percent_of_their_mean_size": 10.4}}}, {"quantity": "the wurtzite phase's e33, in C/m²", "methods_and_checks": ["DFT, for one domain at 0 K, from structures that the learned potential PET-MAD proposed. Each functional has its own relaxations. Against measurements, the constants e of stress-free cells in r²SCAN+rVV10 had errors of −13 to +24% (14 values) in AlN and its alloys."], "members": [{"member": "n = 0 (Al48N48)", "r²SCAN+rVV10": 1.51, "r²SCAN": 1.47, "PBEsol": 1.59, "LDA": 1.65}, {"member": "n = 4 (Al40Mg4Hf4N48)", "r²SCAN+rVV10": 1.91, "r²SCAN": 1.85, "PBEsol": 2.0, "LDA": 2.08}, {"member": "n = 8 (Al32Mg8Hf8N48)", "r²SCAN+rVV10": 2.37, "r²SCAN": 2.28, "PBEsol": 2.45, "LDA": 2.58}], "agreement": {"margin": 0.015, "all methods": {"on_each_member's_sign": {"agree": 3, "disagree": 0}, "on_each_pair's_order": {"agree": 3, "disagree": 0}}, "r²SCAN against r²SCAN+rVV10": {"on_each_member's_sign": {"agree": 3, "disagree": 0}, "on_each_pair's_order": {"agree": 3, "disagree": 0}, "mean_difference": -0.0633, "mean_absolute_difference_as_percent_of_the_mean_size": 3.3, "mean_absolute_difference_in_changes_between_members_as_percent_of_their_mean_size": 5.8}, "PBEsol against r²SCAN+rVV10": {"on_each_member's_sign": {"agree": 3, "disagree": 0}, "on_each_pair's_order": {"agree": 3, "disagree": 0}, "mean_difference": 0.0833, "mean_absolute_difference_as_percent_of_the_mean_size": 4.3, "mean_absolute_difference_in_changes_between_members_as_percent_of_their_mean_size": 1.2}, "LDA against r²SCAN+rVV10": {"on_each_member's_sign": {"agree": 3, "disagree": 0}, "on_each_pair's_order": {"agree": 3, "disagree": 0}, "mean_difference": 0.173, "mean_absolute_difference_as_percent_of_the_mean_size": 9.0, "mean_absolute_difference_in_changes_between_members_as_percent_of_their_mean_size": 8.1}}}, {"quantity": "the wurtzite phase's d33 with its plane clamped, in pm/V", "methods_and_checks": ["DFT, for one domain at 0 K, from structures that the learned potential PET-MAD proposed. Each functional has its own relaxations. Against measurements, the constants d of stress-free cells in r²SCAN+rVV10 had errors of −22 to +28% (9 values) in AlN and its alloys."], "members": [{"member": "n = 0 (Al48N48)", "r²SCAN+rVV10": 3.93, "r²SCAN": 3.82, "PBEsol": 4.48, "LDA": 4.44}, {"member": "n = 4 (Al40Mg4Hf4N48)", "r²SCAN+rVV10": 6.26, "r²SCAN": 6.07, "PBEsol": 7.17, "LDA": 7.15}, {"member": "n = 8 (Al32Mg8Hf8N48)", "r²SCAN+rVV10": 10.22, "r²SCAN": 9.75, "PBEsol": 11.73, "LDA": 11.96}], "agreement": {"margin": 0.05, "all methods": {"on_each_member's_sign": {"agree": 3, "disagree": 0}, "on_each_pair's_order": {"agree": 3, "disagree": 0}}, "r²SCAN against r²SCAN+rVV10": {"on_each_member's_sign": {"agree": 3, "disagree": 0}, "on_each_pair's_order": {"agree": 3, "disagree": 0}, "mean_difference": -0.257, "mean_absolute_difference_as_percent_of_the_mean_size": 3.8, "mean_absolute_difference_in_changes_between_members_as_percent_of_their_mean_size": 5.7}, "PBEsol against r²SCAN+rVV10": {"on_each_member's_sign": {"agree": 3, "disagree": 0}, "on_each_pair's_order": {"agree": 3, "disagree": 0}, "mean_difference": 0.99, "mean_absolute_difference_as_percent_of_the_mean_size": 14.6, "mean_absolute_difference_in_changes_between_members_as_percent_of_their_mean_size": 15.3}, "LDA against r²SCAN+rVV10": {"on_each_member's_sign": {"agree": 3, "disagree": 0}, "on_each_pair's_order": {"agree": 3, "disagree": 0}, "mean_difference": 1.05, "mean_absolute_difference_as_percent_of_the_mean_size": 15.4, "mean_absolute_difference_in_changes_between_members_as_percent_of_their_mean_size": 19.6}}}, {"quantity": "the wurtzite phase's thickness coupling kt², in %", "methods_and_checks": ["DFT, for one domain at 0 K, from structures that the learned potential PET-MAD proposed. Each functional has its own relaxations. Against measurements, the coupling of stress-free cells in r²SCAN+rVV10 had errors of −4 to +94% (7 values) in AlN and its alloys."], "members": [{"member": "n = 0 (Al48N48)", "r²SCAN+rVV10": 6.8, "r²SCAN": 6.5, "PBEsol": 7.6, "LDA": 8.0}, {"member": "n = 4 (Al40Mg4Hf4N48)", "r²SCAN+rVV10": 11.1, "r²SCAN": 10.5, "PBEsol": 12.3, "LDA": 12.9}, {"member": "n = 8 (Al32Mg8Hf8N48)", "r²SCAN+rVV10": 18.6, "r²SCAN": 17.4, "PBEsol": 20.3, "LDA": 21.7}], "agreement": {"margin": 0.15, "all methods": {"on_each_member's_sign": {"agree": 3, "disagree": 0}, "on_each_pair's_order": {"agree": 3, "disagree": 0}}, "r²SCAN against r²SCAN+rVV10": {"on_each_member's_sign": {"agree": 3, "disagree": 0}, "on_each_pair's_order": {"agree": 3, "disagree": 0}, "mean_difference": -0.7, "mean_absolute_difference_as_percent_of_the_mean_size": 5.8, "mean_absolute_difference_in_changes_between_members_as_percent_of_their_mean_size": 7.6}, "PBEsol against r²SCAN+rVV10": {"on_each_member's_sign": {"agree": 3, "disagree": 0}, "on_each_pair's_order": {"agree": 3, "disagree": 0}, "mean_difference": 1.23, "mean_absolute_difference_as_percent_of_the_mean_size": 10.1, "mean_absolute_difference_in_changes_between_members_as_percent_of_their_mean_size": 7.6}, "LDA against r²SCAN+rVV10": {"on_each_member's_sign": {"agree": 3, "disagree": 0}, "on_each_pair's_order": {"agree": 3, "disagree": 0}, "mean_difference": 2.03, "mean_absolute_difference_as_percent_of_the_mean_size": 16.7, "mean_absolute_difference_in_changes_between_members_as_percent_of_their_mean_size": 16.1}}}, {"quantity": "the wurtzite phase's C33, in GPa", "methods_and_checks": ["DFT, for one domain at 0 K, from structures that the learned potential PET-MAD proposed. Each functional has its own relaxations. Against measurements, the stiffness of stress-free cells in r²SCAN+rVV10 had errors of −16 to +14% (19 values) in AlN and its alloys."], "members": [{"member": "n = 0 (Al48N48)", "r²SCAN+rVV10": 384.0, "r²SCAN": 384.0, "PBEsol": 354.0, "LDA": 371.0}, {"member": "n = 4 (Al40Mg4Hf4N48)", "r²SCAN+rVV10": 305.0, "r²SCAN": 305.0, "PBEsol": 278.0, "LDA": 290.0}, {"member": "n = 8 (Al32Mg8Hf8N48)", "r²SCAN+rVV10": 232.0, "r²SCAN": 234.0, "PBEsol": 209.0, "LDA": 216.0}], "agreement": {"margin": 1.5, "all methods": {"on_each_member's_sign": {"agree": 3, "disagree": 0}, "on_each_pair's_order": {"agree": 3, "disagree": 0}}, "r²SCAN against r²SCAN+rVV10": {"on_each_member's_sign": {"agree": 3, "disagree": 0}, "on_each_pair's_order": {"agree": 3, "disagree": 0}, "mean_difference": 0.667, "mean_absolute_difference_as_percent_of_the_mean_size": 0.2, "mean_absolute_difference_in_changes_between_members_as_percent_of_their_mean_size": 1.3}, "PBEsol against r²SCAN+rVV10": {"on_each_member's_sign": {"agree": 3, "disagree": 0}, "on_each_pair's_order": {"agree": 3, "disagree": 0}, "mean_difference": -26.7, "mean_absolute_difference_as_percent_of_the_mean_size": 8.7, "mean_absolute_difference_in_changes_between_members_as_percent_of_their_mean_size": 4.6}, "LDA against r²SCAN+rVV10": {"on_each_member's_sign": {"agree": 3, "disagree": 0}, "on_each_pair's_order": {"agree": 3, "disagree": 0}, "mean_difference": -14.7, "mean_absolute_difference_as_percent_of_the_mean_size": 4.8, "mean_absolute_difference_in_changes_between_members_as_percent_of_their_mean_size": 2.0}}}]}